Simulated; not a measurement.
{"formula": "ZrO2", "space_group": "P2_1/c", "property": "point defect", "of": {"defect": "interstitial Zn"}, "method": {"name": "r²SCAN supercell at one k-point, searched from several starting structures in PBEsol, corrected for its size, and set against HSE06's band edges, with the energies of the states that are stable or nearly so from a larger supercell of 144 atoms", "program": "VASP 6.6.1, with our DFT code for the band edges and the permittivity, and pydefect 0.10.1 for the correction", "known_error": "This sort of defect wasn't checked systematically, but donors' levels deeper than 0.1 eV were 0.4 eV from measured ones on average, and anion vacancies' 0.6 eV; formation energies were 0.5 eV off for Schottky and Frenkel pairs, nearly all in halides, and a like calculation of neutral oxygen vacancies was 0.8 eV off; those tests had no larger supercell."}, "notes": ["Charges from +2 to 0 were calculated, in a supercell of 72 atoms whose images lie 9.6 Å apart. There, at one mean-value k-point, away from Γ, VASP relaxed 17 defect structures with PBEsol, and then, with r²SCAN, the best at each charge that the defect held. A relaxation stops, often at its first step in the second functional, once it is predicted to gain under 4 meV more in the first or 8 meV in the second, and that gain is counted. One that runs out of steps may have up to 50 meV left. The size correction (after Kumagai and Oba) uses a static permittivity of 17 to 23 by axis.", "The remaining notes are on the crystal's structure and ground state.", "The gap in r²SCAN is typically 20 to 30% too narrow, by our tests."], "caution": "Some of these results are doubtful; see the notes after them.", "structure": {"cell": {"a": 5.154, "b": 5.225, "c": 5.332, "beta": 99.41}, "sites": [["Zr", "4e", 0.2239, 0.0422, 0.2903], ["O", "4e", 0.0503, 0.7427, 0.5222], ["O", "4e", 0.4313, 0.1674, 0.6551]], "relaxed_in": "r²SCAN", "starting_structure": "a measured one from the Crystallography Open Database"}, "values": {"host_band_gap_eV": 5.21, "stable_charges": [2, 0], "further_charges_may_be_stable": true, "transition_levels": [{"charges": "+2/0", "above_valence_band_eV": 4.09, "below_conduction_band_eV": 1.12}], "formation_energy_with_fermi_level_at_valence_band_top_eV": {"+2": -3.74, "+1": 0.65, "0": 4.44}, "formation_energy_with_fermi_level_in_mid_gap_eV": 1.47, "growth_for_these_energies": {"favours_the_defect": "most", "chemical_potentials_from_elements_at_0_K_eV": {"Zn": 0.0}, "in_equilibrium_with": ["elemental Zn"]}, "capture_of_a_carrier": {"charge_before": 0, "captures": "hole", "zero_phonon_line_eV": 3.79, "relaxation_energy_eV": 1.02, "mean_phonon_energy_meV": 63, "huang_rhys_factor": 16.2, "classical_barrier_to_nonradiative_capture_eV": 1.88, "emission_peak_if_radiative_eV": 2.77, "emission_width_at_300_K_eV": 0.65}}, "ground_state": {"method": "r²SCAN", "program": "our DFT code", "energy_above_hull_meV_per_atom": 0, "magnetic_order": "none"}, "notes_on_the_results": {"notes": ["Aligned by the mean electrostatic potential, HSE06's valence-band top lies 0.70 eV below r²SCAN's, and its conduction-band bottom 0.36 eV above r²SCAN's, whose gap is 4.15 eV with the supercell's settings. Unless it is said below, a deep level stays put while those edges move, so its depth changes by that edge's shift.", "With r²SCAN, VASP also relaxed the states that are stable or nearly so in a larger supercell, of 144 atoms whose images lie 12.5 Å apart, and corrected them likewise. That changed their energies by −0.03 eV at +2, −0.04 eV at +1 and −0.01 eV at 0. The results include those changes, while the structures, the relaxation that follows a capture and any other state's energy are the first cell's. Counting from the valence-band top, the first cell alone gave (+2/0) at 4.08 eV.", "The level (+2/0) takes more than one electron at once (negative U), and there the charge +1 lies 0.30 eV higher.", "At a charge of +2, it has 5 O at 1.93 to 2.12 Å. At a charge of 0, it has 4 O at 1.93 to 2.29 Å.", "At a charge of 0 the defect can capture a hole from the valence-band top, which frees 3.79 eV. The atoms then move, by 2.1 amu^½ Å in mass-weighted distance, and give 1.02 eV to phonons, so the emission peaks at 2.77 eV. Of that relaxation, 0.32 eV is the correction for the cell's size, mostly for the ions' polarisation beyond it. The motion and its forces are only those within the cell. By the forces that set off that motion, the phonons' mean energy is 63 meV, and so the Huang–Rhys factor is 16. That makes the band 0.60 eV wide at half its height in the cold, and 0.65 eV at 300 K. The two states' parabolas cross 1.9 eV up, which is the classical barrier to capture without light. Any error in HSE06's gap passes into these energies. This capture is at the level (+1/0), 3.79 eV above the valence-band top and 1.42 eV below the conduction-band bottom. That isn't among the levels above, since the state at a charge of +1 misses being stable by 0.30 eV where it comes nearest. In that state, with one unpaired electron and 46% of the atoms' spin on one Zn and one Zr, it has 4 O at 1.92 to 2.24 Å. Stiff modes rule the phonons' mean energy, so the Huang–Rhys factor is a lower bound. The hole is taken from its band's edge, though by this method it first traps itself in this crystal, by 0.38 eV, which would lower the zero-phonon line by as much. In our tests in GaN, this method's emission peaks were 0.15 to 0.9 eV too low.", "No run was made at a negative charge, since the search stops where PBEsol shows no level of the defect's own for more electrons, so such a state isn't ruled out.", "With the Fermi level less than 1.87 eV above the valence-band top its energy is below zero, so it would form until it had pushed the Fermi level back.", "Each charge's spin was chosen at a k-point that splits degenerate levels, and in PBEsol unless another came close there, so a higher one may be the true one. Only its likeliest places were calculated, so a lower one may have been missed. Only the nearest neighbours are listed, so longer bonds may be left out. HSE06 often makes so wide a gap too narrow, by a few tenths of an eV or, in the widest, by over 2 eV, so levels may lie further from one edge or both than is given, and one just inside the true gap may be missed. The edges' error also passes into the formation energies of charged states, and of those with a shallow or localised carrier.", "The functionals r²SCAN, HSE06 and DD-RSH-CAM agree that this defect can turn positive (a donor level), and that it is stable at a charge of +2 and 0. A level counts here however deep it is, and needn't dope the crystal. Further charges may be stable in each. The one level that can be compared is (+2/0): r²SCAN, HSE06 and DD-RSH-CAM put it 79%, 80% and 79% of the way up their gaps, and differ by 1% of the gap. These results aren't independent: each hybrid starts from r²SCAN's structures and spins and tries no other charge, and r²SCAN takes HSE06's band edges.", "Across a series of dopants between the atoms in this crystal, r²SCAN, HSE06 and DD-RSH-CAM mostly agree on the trend of the levels that all three give as values. Among 5 dopants, 18 pairs of those levels have the same charges and lie at least 5% of the gap apart in some functional, and all three put 17 of these pairs in the same order. That leaves out any level that one of them doesn't settle, on which they may agree less. On whether a dopant can turn positive, negative, both or neither anywhere in the gap, they agree for 6 of the 6 whose stable charges all three give."]}, "run_times": {"this_property": ["Our DFT code, r²SCAN single point (12 atoms, 72 k-points): 8 s on 4 vCPUs (AMD EPYC).", "Our DFT code, HSE06 single point with band energies (12 atoms, 40 k-points, bands at 5 k-points): 29 s on 16 vCPUs (AMD EPYC).", "Our DFT code, r²SCAN single point with band energies (12 atoms, 126 k-points, bands at 4 k-points): 7 s on 4 vCPUs (AMD EPYC).", "Our DFT code, r²SCAN DFPT Γ-point phonons, permittivity and Born charges with their ground state (12 atoms, 72 k-points, further k-points of its own for the field's response): 28 s on 16 vCPUs (Intel Xeon).", "pydefect, finite-size charge corrections, 17 runs: 2 to 4 s each on 4 vCPUs (AMD EPYC), summing to 42 s.", "Its runs, timed or not, include those on the perfect crystal, and any on an element, but not those behind its hull of competing phases."]}}